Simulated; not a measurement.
{"formula": "Si", "space_group": "P6_3/mmc", "property": "phonon-limited carrier mobility", "of": {"carriers": "electrons"}, "method": {"name": "Iterated Boltzmann equation with all phonons and electron–phonon matrix elements in PBEsol at the structure given, dipoles and quadrupoles included, on bands that our own script fitted to HSE06's, without spin–orbit coupling", "program": "ABINIT 10.8.3, and our DFT code for HSE06's bands", "known_error": "It leaves out defects, dopants and two-phonon scattering, and in our tests on ten mobilities it gave 0.7 to 3.2 times the measured value, and typically 1.7 times."}, "notes": ["The conductivity mass is the harmonic mean over three axes.", "Values without an axis are means over directions.", "The acoustic phonons' share is that of the resistivity's mean over directions, on the coarser mesh of wavevectors."], "caution": "Some of these results are doubtful; see the notes after them.", "values": {"drift_mobility_300K_cm2_per_V_s": 670, "drift_mobility_by_axis_300K_cm2_per_V_s": {"a": 900, "c": 210}, "weighted_mobility_300K_cm2_per_V_s": 700, "diffusion_coefficient_300K_cm2_per_s": 17, "momentum_relaxation_time_300K_fs": 110, "acoustic_branches_share_of_resistance_to_nearest_5_percent": 50, "conductivity_mass_300K_in_electron_masses": 0.28, "conductivity_mass_by_axis_300K_in_electron_masses": {"a": 0.2, "c": 1.1}, "density_of_states_mass_of_all_valleys_300K_in_electron_masses": 1.0, "effective_density_of_states_300K_1e19_per_cm3": 2.6, "modelled_seebeck_coefficient_at_1e18_per_cm3_300K_microvolt_per_K": -440, "modelled_highest_power_factor_300K_microwatt_per_cm_K2": 74, "electronic_permittivity": 11.9, "static_permittivity": 11.9}, "structure": {"cell": {"a": 3.832, "c": 6.341}, "sites": [["Si", "4f", "1/3", "2/3", 0.0631]], "relaxed_in": "r²SCAN", "starting_structure": "a calculated one from the Materials Project"}, "ground_state": {"method": "r²SCAN", "program": "our DFT code", "energy_above_hull_meV_per_atom": 13, "magnetic_order": "none"}, "notes_on_the_results": {"notes": ["The power factor isn't converged with the carriers' mesh of wavevectors.", "The electrons lie in three valleys at M. The band's next minimum is 0.40 eV further from the gap, in two valleys at K.", "The permittivities are PBEsol's, with its gap widened by 0.66 eV, as much as HSE06 widens it between PBEsol's edges. The atoms' motion adds next to nothing to the permittivity, so the optical phonons set up almost no electric field.", "The Seebeck coefficient and the power factor are from a model with these carriers alone, in which the conductivity is a power of the energy, fitted to the Boltzmann equation's solution. The power factor is the highest within the doping that the model covers, at about 3 × 10¹⁹ per cm³. The model leaves out scattering by dopants, screening by their carriers, and phonon drag. In our tests on 19 samples of seven crystals, within the doping that it covers, it gave 0.3 to 1.4 times the measured Seebeck coefficients, and typically 0.8 times. It gave 1.2 to 6 times four measured power factors. With a third as many wavevectors the power factor is 35% higher, so it isn't converged. On that mesh the mobility changes the other way, so the difference comes from the model's fitted exponent or the density-of-states mass.", "With PBEsol's own bands (conductivity mass 0.3 mₑ) and electronic permittivity (13.8), the mobility would be about 0.88 times as high. With a third as many wavevectors for the carriers, the mobility is 7% lower. That is for the mean. The coarser mesh gives 830 in the basal plane and 210 along c.", "The remaining notes are on the crystal's structure and ground state.", "Another structure of this formula, a measured one (COD 4104917) in space group Fd-3m, lies 13 meV per atom below the crystal.", "At its size, the gap in r²SCAN is typically 20 to 40% too narrow, by our tests, and can be under half the real one."]}, "run_times": {"this_property": ["ABINIT, PBEsol search for band valleys with its ground state (4 atoms): 51 s on 32 vCPUs (AMD EPYC).", "ABINIT, PBEsol DFPT electron–phonon coupling with its ground state and iterative Boltzmann mobilities (4 atoms, 48-point q-mesh, k-meshes up to 66×66×14 near the band edge): 5.5 min on 60 vCPUs (AMD EPYC)."]}}